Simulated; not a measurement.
{"formula": "Hf4C2SbTe", "space_group": "P-6m2", "property": "Bader charges", "method": {"name": "r²SCAN, with Bader's analysis of the density", "program": "our DFT code", "known_error": "In our tests on over 100 crystals, our DFT code's and VASP's mean charges of an element differed by 0.01 e in the median, and by about 0.3 e at most, in perchlorates, where our DFT code's match a calculation with all the electrons."}, "notes": ["A Bader charge is not an oxidation state: in a salt it's usually smaller, and in an alloy it also counts how the atoms share the space.", "Our own script averages the atoms' charges, and gives any maximum of the density on a bond between two like atoms of a non-metal or metalloid to those atoms.", "Electrons between the atoms, as in an electride, count as an atom's unless the density has a maximum there.", "The values leave out spin–orbit coupling."], "structure": {"cell": {"a": 3.478, "c": 13.331}, "sites": [["Hf", "2g", 0, 0, 0.3398], ["Hf", "2h", "1/3", "2/3", 0.164], ["C", "2i", "2/3", "1/3", 0.252], ["Sb", "1a", 0, 0, 0], ["Te", "1d", "1/3", "2/3", 0.5]], "relaxed_in": "r²SCAN", "starting_structure": "a calculated one from the Open Quantum Materials Database"}, "values": {"mean_charges_e": {"Hf": 1.72, "C": -2.28, "Sb": -1.15, "Te": -1.17}, "mean_basin_volumes_Å3": {"Hf": 13.4, "C": 15.2, "Sb": 28.2, "Te": 27.7}}, "ground_state": {"method": "r²SCAN", "program": "our DFT code", "energy_above_hull_meV_per_atom": 39, "magnetic_order": "none"}, "run_times": {"this_property": ["Our DFT code, r²SCAN single point with Bader charges (8 atoms, 784 k-points): 36 s on 4 vCPUs (AMD EPYC)."]}}